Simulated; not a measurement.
{"formula": "RbNa3Ga4Se6", "space_group": "C2/m", "property": "Bader charges", "method": {"name": "r²SCAN+rVV10, with Bader's analysis of the density", "program": "our DFT code", "known_error": "In our tests on over 100 crystals, our DFT code's and VASP's mean charges of an element differed by 0.01 e in the median, and by about 0.3 e at most, in perchlorates, where our DFT code's match a calculation with all the electrons."}, "notes": ["A Bader charge is not an oxidation state: in a salt it's usually smaller, and in an alloy it also counts how the atoms share the space.", "Our own script averages the atoms' charges, and gives any maximum of the density on a bond between two like atoms of a non-metal or metalloid to those atoms.", "The remaining notes are on the crystal's structure and ground state.", "The gap in r²SCAN+rVV10 is typically 20 to 30% too narrow, by our tests."], "structure": {"cell": {"a": 6.809, "b": 12.159, "c": 8.897, "beta": 105.1}, "sites": [["Rb", "2a", 0, 0, 0], ["Na", "2d", 0, 0.5, 0.5], ["Na", "4g", 0, 0.3358, 0], ["Ga", "8j", 0.0522, 0.1636, 0.6398], ["Se", "4i", 0.2623, 0, 0.7419], ["Se", "8j", 0.2417, 0.1782, 0.2449]], "relaxed_in": "r²SCAN+rVV10", "starting_structure": "a calculated one, made by putting other elements into a structure from the Materials Project or the Crystallography Open Database and relaxing it with the learned potential PET-OMat"}, "values": {"mean_charges_e": {"Rb": 0.76, "Na": 0.86, "Ga": 0.75, "Se": -1.06}, "mean_basin_volumes_Å3": {"Rb": 24.8, "Na": 10.7, "Ga": 17.4, "Se": 38.2}}, "ground_state": {"method": "r²SCAN+rVV10", "program": "our DFT code", "energy_above_hull_meV_per_atom": 28, "magnetic_order": "none"}, "run_times": {"this_property": ["Our DFT code, r²SCAN+rVV10 single point with Bader charges (14 atoms, 120 k-points): 15 s on 16 vCPUs (Intel Xeon)."]}}